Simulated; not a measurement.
{"formula": "Cs2Sb", "space_group": "Pnma", "property": "the gap and the moments in a hybrid functional", "method": {"name": "a hybrid functional, starting from the crystal as relaxed in r²SCAN+rVV10", "program": "dft", "settings": {"hybrid": "PBE0"}, "run_in": "PBE0", "as_run": ["The DFT code calculated the crystal as relaxed in r²SCAN+rVV10, with no atom moved, in PBE0, which has 25% exact exchange at every range, with the rest of exchange and correlation from PBE."], "in_general": "Bands and any moments are made self-consistent in the hybrid from the ground state's magnetic order, with atoms held and without spin–orbit coupling. The less a crystal screens, the more exact exchange it needs. In our tests against 125 nonmagnetic solids' measured gaps, HSE06 was mostly nearer where PBE0 gave under 5 eV, which averaged 0.5 too wide. PBE0 was nearer above. Beyond 6.5 eV both fell short. The DFT code gives the levels and the moments, and our own scripts find the band edges among them."}, "notes": ["The DFT code calculated the crystal as relaxed in r²SCAN+rVV10, with no atom moved, in PBE0, which has 25% exact exchange at every range, with the rest of exchange and correlation from PBE."], "structure": {"cell": {"a": 16.051, "b": 6.346, "c": 11.129}, "sites": [["Cs", "4c", 0.0048, 0.25, 0.1727], ["Cs", "4c", 0.207, 0.25, 0.9123], ["Cs", "4c", 0.255, 0.25, 0.245], ["Cs", "4c", 0.4416, 0.25, 0.918], ["Sb", "4c", 0.1665, 0.25, 0.569], ["Sb", "4c", 0.347, 0.25, 0.5959]], "relaxed_in": "r²SCAN+rVV10", "starting_structure": "a measured one from the Crystallography Open Database"}, "values": {"band_gap_by_PBE0_in_eV": 1.5}, "notes_on_the_results": {"notes": ["Band gap (PBE0): 1.50 eV, indirect, from a point near k = (0.37, 0.26, 0) to Γ. At their nearest, the two edges' k-points lie 0.30 Å⁻¹ apart. The least direct gap is 1.63 eV, at Γ. r²SCAN+rVV10's own gap is 0.59 eV, and its least direct gap is 0.70 eV. Here k is in the reciprocal axes of the conventional cell."]}, "run_times": {"this_calculation": ["PBE0 single point (24 atoms, 4 k-points): 23 s on 32 vCPUs (AMD EPYC).", "PBE0 single point with band energies (24 atoms, 4 k-points, bands at 7 k-points): 75 s on 32 vCPUs (AMD EPYC).", "Together these used 52 vCPU-minutes."]}}